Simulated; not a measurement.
{"formula": "Ra2TaMoO6", "space_group": "Fm-3m", "property": "effective masses", "method": {"name": "r²SCAN+U without spin–orbit coupling or phonons, as the bare bands' conductivity masses, averaged over each edge's carriers at 300 K", "program": "The DFT code and BoltzTraP2 26.3.1", "known_error": "We have no test on magnets, whose masses depend strongly on the functional and the U."}, "notes": ["The distance to the next band is the least at one k-point, among the states within 0.1 eV of the edge.", "The masses are averaged over magnetic domains.", "Spin–orbit coupling on its heavy atoms can change the masses markedly.", "The moments are held in their order, which a real crystal may have lost at 300 K. Another order, even of nearly the same energy, can halve or double a heavy mass.", "These masses can depend strongly on the U, and with the same U two codes differed by a quarter in one of our tests. Real carriers in such a crystal may hop as small polarons, which are left out.", "The remaining notes are on the crystal's structure and ground state.", "Nearly all the compounds of Ra from which the hull is built are copies of like elements' compounds, so a missing competing phase is likelier than usual.", "The gap in r²SCAN+U may be too narrow, but a U on Mo or W can also open a gap in a crystal that is really a metal.", "r²SCAN+U can choose the wrong magnetic order, or give one to a crystal that really has none."], "caution": "The crystal's structure or ground state is in some doubt; see the notes after the results.", "values": {"electron_mass_mₑ": 0.66, "electron_density_of_states_mass_mₑ": 1.6, "effective_density_of_conduction_states_at_300_K_per_cm3": 5e+19, "distance_to_the_next_conduction_band_of_its_spin_eV": 0.7, "hole_mass_mₑ": 1.8, "hole_density_of_states_mass_mₑ": 3.2, "effective_density_of_valence_states_at_300_K_per_cm3": 1.5e+20, "distance_to_the_next_valence_band_of_its_spin_eV": 0.4}, "structure": {"cell": {"a": 8.325}, "sites": [["Ra", "8c", 0.25, 0.25, 0.25], ["Ta", "4a", 0, 0, 0], ["Mo", "4b", 0.5, 0.5, 0.5], ["O", "24e", 0.241, 0, 0]], "relaxed_in": "r²SCAN+U (U = 2.7 eV on Mo)", "starting_structure": "a guess, made by putting other elements into another crystal's structure, with its cell estimated from like compounds, by learned potentials and a fit to DFT's volumes"}, "ground_state": {"method": "r²SCAN+U", "program": "dft", "energy_above_hull_meV_per_atom": 0, "magnetic_order": "antiferromagnetic"}, "notes_on_the_results": {"notes": ["The magnetic cell is twice as large as the crystal's primitive cell. That folds the bands, so the next band can be the same one, brought from another wavevector.", "The remaining notes are on the crystal's structure and ground state.", "The lowest calculated mixture of competing phases rests on the fitted energy of Mo, with which that metal's compounds are usually off by 0.1 eV for each of its atoms, and seldom by over 0.3. Alloys and other metal-rich compounds of Mo are left out in r²SCAN+U, and one of them might lower the mixture."]}, "run_times": {"this_property": ["r²SCAN+U single point with band energies, 6 runs (20 atoms, 150 k-points, spin-polarised): from 21 s (bands at 1 k-point) to 2.9 min (bands at 320 k-points) on 16 vCPUs (Intel Xeon), summing to 8.4 min.", "BoltzTraP2, band interpolation and Boltzmann transport (20 atoms, 8 bands, 413 irreducible k-points): 3 s on 4 vCPUs (AMD EPYC).", "Together these used 2.2 vCPU-hours."]}}